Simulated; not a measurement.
{"material": "amorphous Cu₆₄La₂₃Al₁₃", "nominal_atomic_percent": {"Al": 13.0, "Cu": 64.0, "La": 23.0}, "how_its_cells_were_made": "The learned potential PET-MAD-S 1.6 cooled 6 melts of about 100 atoms (starting temperature 1600 to 2000 K) at 18 to 22 K/ps, with its pressure corrected to DFT's, to 45% of their starting temperature, and then to 300 K in a few ps. VASP, in r²SCAN at one k-point, without spin, then relaxed each glass's atoms and volume at 0 K. So fast a quench leaves more disorder than a real glass has, and the composition may really crystallise or unmix.", "cell": "Number 2 of 6. One cell's values scatter about the glass's.", "atoms_in_the_cell": {"Al": 13, "Cu": 64, "La": 23}, "structure": {"method": "A learned potential's quench, relaxed in r²SCAN by VASP.", "cubic_cell_side_angstrom": 12.191, "positions_angstrom": {"Al": [[1.7, 7.36, 5.08], [7.12, 2.41, 0.19], [5.3, 0.28, 0.46], [7.32, 11.1, 2.39], [1.62, 0.92, 6.99], [8.68, 8.03, 11.17], [3.09, 8.75, 2.95], [4.96, 2.17, 3.94], [11.31, 8.9, 0.79], [9.25, 5.14, 2.65], [10.31, 2.39, 4.1], [2.61, 2.94, 2.16], [7.03, 6.45, 1.01]], "Cu": [[5.38, 2.11, 10.71], [10.77, 3.57, 9.19], [3.42, 2.51, 7.66], [5.76, 5.93, 5.63], [8.73, 1.31, 6.89], [0.01, 8.98, 6.36], [1.31, 10.72, 8.25], [5.35, 11.16, 6.77], [8.59, 10.23, 4.27], [6.8, 6.51, 10.61], [0.1, 2.22, 5.46], [9.02, 11.13, 8.23], [5.14, 10.12, 2.53], [0.83, 7.76, 2.71], [1.25, 10.05, 1.61], [8.34, 0.69, 4.27], [7.17, 6.34, 3.47], [10.89, 3.51, 1.84], [4.26, 7.53, 10.02], [3.91, 0.89, 5.83], [11.37, 1.59, 7.81], [8.85, 2.31, 1.99], [11.03, 7.13, 11.32], [11.43, 6.18, 1.4], [2.75, 9.7, 10.11], [6.73, 1.26, 2.47], [8.05, 6.85, 5.76], [10.73, 11.39, 11.81], [10.25, 3.29, 6.55], [12.07, 5.68, 9.81], [4.21, 9.24, 8.12], [9.0, 9.88, 0.86], [3.18, 1.64, 12.12], [4.93, 2.53, 1.53], [0.67, 9.93, 3.95], [0.75, 10.32, 11.46], [7.49, 8.63, 2.39], [8.39, 3.45, 8.17], [2.97, 11.23, 12.11], [2.44, 5.37, 9.98], [5.85, 11.93, 4.35], [10.79, 1.6, 0.29], [8.56, 10.53, 10.74], [6.94, 4.12, 2.0], [6.66, 12.09, 10.69], [3.87, 7.41, 6.38], [3.09, 2.97, 9.96], [3.08, 5.16, 5.92], [5.13, 7.71, 1.96], [9.19, 9.1, 6.56], [8.3, 0.15, 0.52], [6.03, 2.45, 8.29], [2.52, 2.74, 4.83], [7.04, 3.86, 10.16], [11.62, 6.65, 6.43], [9.29, 7.38, 1.25], [4.8, 3.42, 5.97], [0.42, 1.96, 2.82], [10.01, 5.24, 5.14], [1.03, 0.28, 4.53], [6.92, 0.14, 8.29], [7.72, 11.35, 6.17], [6.28, 1.28, 6.17], [0.89, 0.35, 0.81]], "La": [[4.16, 5.41, 3.31], [0.72, 3.74, 11.94], [11.06, 9.38, 9.37], [6.01, 8.83, 4.97], [9.34, 4.74, 11.65], [6.98, 9.07, 8.55], [3.13, 12.1, 2.72], [5.18, 5.27, 8.34], [9.13, 1.28, 10.0], [7.6, 3.66, 5.06], [0.38, 4.81, 3.76], [4.62, 4.77, 11.87], [1.97, 7.54, 0.03], [9.33, 6.17, 8.26], [0.93, 4.11, 7.53], [2.73, 10.31, 5.86], [10.91, 11.59, 6.06], [5.75, 9.35, 11.91], [10.35, 7.98, 4.0], [10.68, 11.78, 2.5], [1.7, 7.6, 8.37], [0.78, 0.85, 10.15], [4.02, 0.02, 9.22]]}}, "density": {"method": "The volume that VASP's r²SCAN gave after the learned potential's quench.", "known_error": "Against 31 measured amorphous metals it was 3% high on average, and its root-mean-square error in a change was 9%.", "g_per_cm3": 6.98}, "resistivity": {"method": "Calculated by the Kubo–Greenwood formula, in r²SCAN without spin, by our plane-wave PAW DFT code, at 500 eV on a shifted 3×3×3 mesh. The formula's delta function is broadened to a half-width of 0.1 eV at 1/e of its height. The conductivity is averaged over the axes. The structure is VASP's relaxed one, with no thermal motion, so the temperature enters only by the Fermi function. Spin–orbit coupling, localisation beyond the cell, and a real sample's impurities, voids and surfaces are left out.", "known_error": "It narrowly missed our bar on 93 measured amorphous metals with under 40% of Mn, Fe and Co. It was about 10% low on average, and the root-mean-square error of the logarithm was 26% (32% among films), against 53% for one constant. By a split made afterwards, the 71 that are based on transition metals give 21% against 28%, with 83% of clearly different pairs in the right order, where our bar is 85%. All ten that measure over 300 µΩ cm came out at 0.4 to 0.7 of that. Only one of the 93 held nitrogen, and none was a boride or phosphide of an early transition metal.", "at_300_k_microohm_cm": 143.0, "at_other_broadenings_microohm_cm": {"0.05 eV": 141.0, "0.2 eV": 140.0, "0.4 eV": 140.0}, "notes_on_the_results": {"cautions": ["Among the checked alloys that were calculated at 100 to 200 µΩ cm, one constant did as well as this method (22%), so a small difference from another such alloy may not be real."]}}, "density_of_states": {"method": "Our sums over the same levels, in r²SCAN without spin, by our plane-wave PAW DFT code, each broadened by exp(−x²/s²) with s = 0.15 eV, and counting both spins.", "known_error": "It wasn't checked against measurements. A measured Sommerfeld coefficient is larger than the bare one, by the electrons' coupling to vibrations and spins.", "at_the_fermi_level_per_ev_and_atom": 0.53}, "run_times": ["r²SCAN ground state and Kubo–Greenwood sums in our DFT code (100 atoms): 422 s on 16 vCPUs (AMD EPYC)."]}